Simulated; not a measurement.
{"formula": "Ti2Mn3Al", "space_group": "P4/mmm", "property": "plasma frequency and Fermi velocity", "method": {"name": "r²SCAN", "program": "The DFT code and BoltzTraP2 26.3.1", "known_error": "In our tests on 28 metals, its plasma frequencies missed the measured ones by 13% in the median and were mostly too high, most of all in the magnets Fe and FeSn, at 1.7 and 2.6 times the measured."}, "notes": ["BoltzTraP2 interpolated the bands from 759 irreducible k-points. The sums over the Fermi surface are at 300 K, without spin–orbit coupling. The plasma frequency is Drude's, unscreened. All electrons are taken to have one mean free path λ, which isn't calculated. Correlations that make electrons heavier are left out.", "These are the figures of the magnetic order that is given, and can change much with that order.", "The remaining notes are on the crystal's structure and ground state.", "r²SCAN can give a metal moments that are too large, or that the real one lacks, and can choose the wrong order.", "r²SCAN's large moments on Mn made several metals' volumes over 5% too large in our tests."], "values": {"plasma_frequency_eV": 3.75, "rms_fermi_velocity_1e5_m_per_s": 3.23, "resistivity_times_mean_free_path_1e-16_ohm_m2": 12.2, "lowest_plasma_frequency_eV": 0.76, "highest_plasma_frequency_eV": 4.57, "resistivity_times_mean_free_path_along_best_axis_1e-16_ohm_m2": 8.25, "resistivity_times_mean_free_path_along_worst_axis_1e-16_ohm_m2": 230}, "structure": {"cell": {"a": 3.155, "c": 8.796}, "sites": [["Ti", "2g", 0, 0, 0.1736], ["Mn", "1c", 0.5, 0.5, 0], ["Mn", "2h", 0.5, 0.5, 0.3333], ["Al", "1b", 0, 0, 0.5]], "relaxed_in": "r²SCAN", "starting_structure": "a calculated one from the Alexandria database"}, "ground_state": {"method": "r²SCAN", "program": "dft", "energy_above_hull_meV_per_atom": 46, "magnetic_order": "antiferromagnetic"}, "notes_on_the_results": {"notes": ["The plasma frequency is 4.57 eV in the ab plane and 0.76 along c, with a root mean square of 3.75. On their own k-mesh, these sums have 0.75 states per eV and atom at the Fermi level.", "The resistivity times λ is 8.25 × 10⁻¹⁶ Ω m² in the ab plane and 230 along c, with a harmonic mean of 12.2."]}, "run_times": {"this_property": ["r²SCAN single point with band energies, 8 runs (12 atoms, 512 k-points, spin-polarised): from 17 s (bands at 330 k-points) to 41 s (bands at 320 k-points) on 16 vCPUs, summing to 3.5 min.", "BoltzTraP2, band interpolation and Boltzmann transport, 4 runs (12 atoms, 20 bands): from 7 s (63 irreducible k-points) to 10 s (759 irreducible k-points) on 4 vCPUs (AMD EPYC), summing to 34 s.", "Together these used 59 vCPU-minutes."]}}